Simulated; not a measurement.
{"formula": "AlVTe2O8", "space_group": "P2_1/c", "property": "the gap and the moments in a hybrid functional", "method": {"name": "a hybrid functional, starting from the crystal as relaxed in r²SCAN+rVV10", "program": "dft", "settings": {"hybrid": "r2SCANh"}, "run_in": "r²SCANh", "as_run": ["The DFT code calculated the crystal as relaxed in r²SCAN+rVV10, with no atom moved, in r²SCANh, which has 10% exact exchange at every range, with the rest of exchange and correlation from r²SCAN."], "in_general": "Bands and any moments are made self-consistent in the hybrid from the ground state's magnetic order, with atoms held and without spin–orbit coupling. The less a crystal screens, the more exact exchange it needs. In our tests against 125 nonmagnetic solids' measured gaps, HSE06 was mostly nearer where PBE0 gave under 5 eV, which averaged 0.5 too wide. PBE0 was nearer above. Beyond 6.5 eV both fell short. The DFT code gives the levels and the moments, and our own scripts find the band edges among them."}, "notes": ["The DFT code calculated the crystal as relaxed in r²SCAN+rVV10, with no atom moved, in r²SCANh, which has 10% exact exchange at every range, with the rest of exchange and correlation from r²SCAN."], "structure": {"cell": {"a": 7.846, "b": 4.8, "c": 17.574, "beta": 113.23}, "sites": [["Al", "4e", 0.011, 0.2498, 0.1758], ["V", "4e", 0.2766, 0.2272, 0.4288], ["Te", "4e", 0.205, 0.6723, 0.0675], ["Te", "4e", 0.3339, 0.7373, 0.7796], ["O", "4e", 0.0332, 0.0798, 0.5796], ["O", "4e", 0.0989, 0.0449, 0.9008], ["O", "4e", 0.0991, 0.5689, 0.2501], ["O", "4e", 0.2226, 0.5675, 0.8624], ["O", "4e", 0.2342, 0.0769, 0.2148], ["O", "4e", 0.3335, 0.1094, 0.5336], ["O", "4e", 0.3738, 0.6116, 0.1795], ["O", "4e", 0.4522, 0.1234, 0.9196]], "relaxed_in": "r²SCAN+rVV10", "starting_structure": "a measured one from the Crystallography Open Database"}, "values": {"band_gap_by_r²SCANh_in_eV": 3.71}, "notes_on_the_results": {"notes": ["Band gap (r²SCANh): 3.71 eV, indirect, from a point near k = (0, 0.29, 0) to the zone-boundary point k = (0.5, 0, 0). The least direct gap is 3.73 eV, at a point near k = (0.47, 0, −0.58). r²SCAN+rVV10's own gap is 2.94 eV, from a point near k = (0, 0.29, 0) to the zone-boundary point k = (0.5, 0, −0.5), and its least direct gap is 2.95 eV. Here k is in the reciprocal axes of the conventional cell."]}, "run_times": {"this_calculation": ["r²SCANh single point with band energies (48 atoms, 18 k-points, bands at 9 k-points): 52 s on 32 vCPUs (AMD EPYC)."]}}